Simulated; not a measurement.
{"material": "amorphous Sn₇₇In₁₁Ga₆Zn₆ oxide", "family": "amorphous oxide semiconductors", "design": {"base": "Sn", "second": "Ga", "second_percent": 6, "third": "In", "third_percent": 11, "fourth": "Zn", "fourth_percent": 6}, "nominal_atomic_percent": {"Ga": 2.1, "In": 3.85, "O": 64.97, "Sn": 26.97, "Zn": 2.1}, "method": "One cell of this glass, which learned potentials quenched from the melt and DFT then relaxed. One cell's values scatter about the glass's. Springs kept the hot anions from pairing. So fast a quench leaves more disorder than a real glass has, and the composition may really crystallise or unmix. VASP then calculated the cells in r²SCAN+rVV10 at one k-point, without spin. A cell counts as relaxed if no force is over 0.15 eV/Å. A learned potential proposes how the ions follow a strain or a field, and directions in which it slides are pinned. That can leave one cell's modulus a fifth too high. The moduli are Voigt's averages, an upper bound. Neighbours are counted within 1.32 times the cation's usual distance to its three nearest anions, and their means are over the cations. The mean bond length averages each kind of bond's median. The formation energy is from the elements' crystals and molecules, whose runs had their own cutoff and k-meshes, with no correction. The electrons' responses are plain r²SCAN's. The spectrum is of independent electrons on a finer mesh, with the empty bands raised by HSE06's shift. Tauc's line is fitted where α is 30,000 to 200,000 per cm, and no gap is given where it ends well below the cells' lowest transitions. The index is at 633 nm, from ε∞ in a finite field, with that spectrum's dispersion.", "check_against_measurements": {"summary": "Against measurements on dense films and bulk glasses of oxides and oxynitrides, this method's mean error, and its root-mean-square error in a change, were: density 1% low and 5% (45 cases); Young's modulus 18% low and 21% (29 cases); index 1% high and 3% (34 cases); dielectric constant κ 3% low and 37% (76 cases); Tauc gap 13% low and 23% (31 cases, and 1 with no value). Over amorphous materials of all sorts, they were 1% high and 2% for 50 bond lengths, and 1% high and 13% for 53 coordination numbers. No formation energy or thermal conductivity was compared.", "properties": {"density": {"bar": "met", "least_change_taken_as_resolved": "12%"}, "Young's modulus": {"bar": "missed, with an error in a change of 21% (23% among films), against a bar of 11% and 64% for predicting no change", "least_change_taken_as_resolved": "26%"}, "refractive index": {"bar": "missed, with an error in a change of 4.1% among films, against a bar of 3.5% and 19% for predicting no change", "least_change_taken_as_resolved": "7%"}, "dielectric constant κ": {"bar": "missed, with an error in a change of 37% (45% among films), against a bar of 15% and 90% for predicting no change", "least_change_taken_as_resolved": "57%"}, "mean bond length": {"bar": "missed, with an error in a change of 2.7% among films, against a bar of 2% and 22% for predicting no change", "least_change_taken_as_resolved": "4%"}, "mean coordination number": {"bar": "missed, with an error in a change of 13% (15% among films), against a bar of 10% and 69% for predicting no change", "least_change_taken_as_resolved": "17%"}}}, "atoms_in_the_cell": {"Ga": 3, "In": 3, "O": 65, "Sn": 27, "Zn": 2}, "density_g_per_cm3": 6.538, "youngs_modulus_gpa": 131.926, "mean_coordination": 5.714, "mean_bond_length_angstrom": 2.062, "formation_energy_ev_per_atom": -1.751, "bulk_modulus_gpa": 107.788, "shear_modulus_gpa": 50.897, "failures": [], "structure_from_the_learned_potential": {"cubic_cell_side_angstrom": 10.791, "positions_angstrom": {"Ga": [[6.73, 0.94, 8.463], [1.588, 3.11, 1.737], [4.629, 9.565, 6.511]], "In": [[6.858, 3.82, 1.553], [3.669, 8.832, 9.919], [9.762, 2.411, 0.388]], "O": [[7.555, 2.736, 8.849], [4.987, 1.663, 8.777], [3.207, 2.07, 1.733], [1.958, 3.722, 3.582], [4.903, 9.916, 4.636], [9.32, 6.189, 6.079], [2.768, 9.947, 2.948], [7.671, 5.955, 2.104], [2.275, 8.647, 0.757], [2.864, 3.071, 6.783], [8.281, 1.29, 1.484], [1.937, 9.341, 8.716], [7.202, 9.34, 1.701], [8.603, 4.106, 0.386], [5.789, 2.226, 0.485], [7.533, 5.766, 9.111], [0.973, 7.425, 6.347], [5.678, 3.288, 6.661], [5.655, 7.898, 10.355], [10.175, 5.07, 3.299], [8.245, 0.019, 4.44], [10.193, 7.025, 8.924], [8.351, 3.721, 6.58], [3.397, 3.476, 9.856], [5.779, 0.206, 6.922], [0.488, 2.217, 7.283], [5.634, 5.48, 0.751], [4.588, 10.543, 0.041], [10.066, 1.447, 9.433], [8.504, 7.442, 0.194], [7.869, 8.565, 8.062], [10.077, 2.386, 4.862], [4.707, 1.968, 4.823], [8.25, 0.883, 7.208], [7.352, 5.152, 4.568], [6.461, 6.287, 6.782], [3.287, 8.299, 5.726], [10.168, 9.846, 8.153], [10.747, 5.992, 0.747], [8.701, 7.846, 3.752], [0.407, 4.507, 5.848], [10.428, 10.529, 2.903], [5.61, 7.878, 3.119], [1.635, 0.531, 0.442], [0.885, 3.35, 10.747], [2.891, 6.83, 2.971], [5.195, 3.943, 2.893], [7.416, 10.621, 9.824], [2.952, 6.743, 10.229], [10.191, 4.34, 8.633], [2.328, 1.386, 9.009], [4.336, 5.086, 5.124], [10.673, 9.836, 5.668], [1.949, 5.158, 8.082], [0.373, 7.936, 2.458], [4.981, 5.382, 8.524], [5.634, 0.434, 2.64], [10.467, 9.694, 0.007], [4.724, 8.502, 8.032], [7.72, 2.931, 3.581], [2.721, 4.889, 1.366], [7.193, 8.86, 5.609], [2.047, 1.167, 4.467], [10.717, 2.356, 2.199], [3.103, 10.7, 6.687]], "Sn": [[7.665, 6.939, 5.327], [0.785, 0.076, 9.446], [9.321, 4.345, 4.892], [6.266, 7.331, 8.492], [9.258, 1.392, 3.298], [1.776, 6.766, 1.143], [1.618, 9.213, 6.704], [4.266, 1.632, 6.871], [3.746, 8.421, 3.8], [9.355, 2.473, 7.812], [1.568, 3.287, 8.799], [1.026, 9.909, 1.669], [6.575, 7.361, 1.253], [3.733, 0.945, 3.385], [9.149, 8.823, 9.6], [6.804, 4.37, 7.864], [6.704, 9.745, 3.677], [1.296, 2.742, 5.363], [8.8, 9.941, 6.519], [6.557, 0.342, 0.784], [9.544, 6.613, 2.321], [6.012, 3.59, 4.688], [9.332, 5.602, 10.068], [3.5, 4.923, 3.325], [3.847, 1.605, 10.539], [0.182, 5.943, 7.308], [4.114, 5.194, 10.366]], "Zn": [[3.601, 5.009, 6.928], [10.283, 8.968, 4.025]]}}, "structure_relaxed_by_dft": {"cubic_cell_side_angstrom": 10.778, "positions_angstrom": {"Ga": [[6.73, 0.933, 8.453], [1.587, 3.109, 1.723], [4.635, 9.543, 6.502]], "In": [[6.851, 3.819, 1.558], [3.664, 8.821, 9.906], [9.747, 2.418, 0.382]], "O": [[7.549, 2.731, 8.848], [4.983, 1.658, 8.769], [3.212, 2.068, 1.725], [1.963, 3.708, 3.589], [4.897, 9.906, 4.626], [9.295, 6.193, 6.083], [2.756, 9.936, 2.946], [7.657, 5.95, 2.114], [2.275, 8.645, 0.757], [2.861, 3.066, 6.785], [8.283, 1.275, 1.474], [1.93, 9.32, 8.709], [7.201, 9.325, 1.706], [8.591, 4.118, 0.392], [5.79, 2.227, 0.48], [7.529, 5.76, 9.102], [0.945, 7.437, 6.316], [5.669, 3.285, 6.652], [5.645, 7.891, 10.346], [10.153, 5.073, 3.289], [8.224, 0.033, 4.451], [10.178, 7.036, 8.909], [8.339, 3.719, 6.574], [3.392, 3.47, 9.843], [5.789, 0.2, 6.905], [0.492, 2.202, 7.269], [5.618, 5.482, 0.765], [4.592, 10.526, 0.047], [10.052, 1.443, 9.418], [8.489, 7.437, 0.203], [7.847, 8.555, 8.045], [10.06, 2.386, 4.856], [4.703, 1.964, 4.816], [8.249, 0.891, 7.19], [7.341, 5.131, 4.56], [6.444, 6.272, 6.767], [3.282, 8.273, 5.715], [10.149, 9.841, 8.141], [10.74, 5.993, 0.738], [8.692, 7.839, 3.752], [0.411, 4.511, 5.839], [10.404, 10.498, 2.916], [5.6, 7.859, 3.114], [1.62, 0.545, 0.446], [0.877, 3.36, 10.715], [2.903, 6.825, 2.952], [5.177, 3.932, 2.888], [7.424, 10.59, 9.816], [2.944, 6.732, 10.212], [10.171, 4.34, 8.613], [2.324, 1.378, 9.0], [4.332, 5.094, 5.119], [10.67, 9.847, 5.667], [1.948, 5.17, 8.072], [0.382, 7.92, 2.469], [4.98, 5.371, 8.524], [5.631, 0.433, 2.639], [10.456, 9.667, 0.011], [4.707, 8.476, 8.02], [7.691, 2.904, 3.557], [2.707, 4.877, 1.368], [7.171, 8.847, 5.604], [2.051, 1.151, 4.478], [10.708, 2.349, 2.196], [3.105, 10.684, 6.691]], "Sn": [[7.644, 6.924, 5.308], [0.779, 0.074, 9.435], [9.317, 4.347, 4.892], [6.256, 7.315, 8.48], [9.249, 1.384, 3.292], [1.778, 6.764, 1.139], [1.625, 9.209, 6.695], [4.266, 1.627, 6.863], [3.74, 8.416, 3.792], [9.349, 2.474, 7.801], [1.576, 3.287, 8.774], [1.011, 9.903, 1.666], [6.562, 7.355, 1.258], [3.728, 0.947, 3.377], [9.115, 8.834, 9.593], [6.796, 4.362, 7.857], [6.701, 9.736, 3.675], [1.293, 2.734, 5.358], [8.786, 9.932, 6.5], [6.555, 0.343, 0.788], [9.528, 6.618, 2.305], [6.009, 3.571, 4.675], [9.329, 5.603, 10.048], [3.493, 4.917, 3.327], [3.848, 1.6, 10.525], [0.184, 5.951, 7.295], [4.106, 5.183, 10.361]], "Zn": [[3.608, 5.009, 6.923], [10.312, 8.919, 4.045]]}}, "run_times": ["melt and quench on the learned potential PET-MAD-S 1.6 (with VASP's single points, to correct its pressure), 6 runs (100 atoms): 2,291 to 5,679 s each on 16 vCPUs (AMD EPYC, Intel Xeon).", "r²SCAN+rVV10 relaxation in VASP, 6 runs (100 atoms): 753 to 2,491 s each on 16 vCPUs (AMD EPYC, Intel Xeon).", "r²SCAN response to a field in VASP, 4 runs (100 atoms): 2,224 to 4,576 s each on 16 vCPUs (AMD EPYC, Intel Xeon).", "r²SCAN+rVV10 force constants in VASP, 4 runs (100 atoms): 1,311 to 2,054 s each on 16 vCPUs (AMD EPYC, Intel Xeon).", "r²SCAN+rVV10 elastic constants in VASP, 5 runs (100 atoms): 1,325 to 3,930 s each on 16 vCPUs (AMD EPYC, Intel Xeon).", "HSE06 levels in VASP, 4 runs (100 atoms): 239 to 558 s each on 16 vCPUs (AMD EPYC).", "r²SCAN optical spectrum in VASP, 4 runs (100 atoms): 1,268 to 2,613 s each on 16 vCPUs (AMD EPYC, Intel Xeon).", "r²SCAN+rVV10 elastic constants in VASP, with no result: 3,249 s on 16 vCPUs (AMD EPYC)."]}